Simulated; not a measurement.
{"formula": "Hf4Mn3Cu", "space_group": "Pmmm", "property": "magnetic ordering temperature, exchange couplings and magnons", "method": {"name": "r²SCAN linear response, with a classical Monte Carlo", "program": "The DFT code and UppASD 6.0.2"}, "notes": ["The spins are turned slightly, with all the electrons free to relax, and the energy is mapped on E = −Σ J e·e over pairs of unit vectors, so a positive J favours parallel spins.", "The Curie–Weiss temperature is much rougher than an ordering temperature, and can have the wrong sign where couplings compete.", "A coupling's neighbours are the number of such pairs that an atom of its first site has, on average.", "An element's sites are numbered as they come in the structure.", "The values leave out spin–orbit coupling.", "The remaining notes are on the crystal's structure and ground state.", "r²SCAN can give a metal moments that are too large, or that the real one lacks, and can choose the wrong order.", "r²SCAN's large moments on Mn made several metals' volumes over 5% too large in our tests."], "caution": "Some of these results are doubtful; see the notes after them.", "values": {"curie_temperature_K": 786, "mean_field_temperature_K": 1100, "curie_weiss_temperature_K": 1100, "model_keeps_the_order": true, "magnon_bandwidth_meV": 550, "mean_spins_with_what_they_induce_μB": {"Mn1": 1.96, "Mn2": 1.91}, "chief_couplings": [{"pair": "Mn1–Mn2", "distance_Å": 3.19, "neighbours": 4, "J_meV": 55.4}, {"pair": "Mn1–Mn2", "distance_Å": 4.58, "neighbours": 8, "J_meV": -2.5}, {"pair": "Mn1–Mn1", "distance_Å": 3.28, "neighbours": 2, "J_meV": 38.5}, {"pair": "Mn1–Mn1", "distance_Å": 6.56, "neighbours": 2, "J_meV": 13.8}, {"pair": "Mn2–Mn2", "distance_Å": 3.28, "neighbours": 2, "J_meV": 49.1}, {"pair": "Mn2–Mn2", "distance_Å": 6.56, "neighbours": 2, "J_meV": 23.0}, {"pair": "Mn2–Mn2", "distance_Å": 6.6, "neighbours": 2, "J_meV": 17.0}]}, "structure": {"cell": {"a": 3.278, "b": 4.585, "c": 9.187}, "sites": [["Hf", "1a", 0, 0, 0], ["Hf", "1c", 0, 0, 0.5], ["Hf", "2r", 0, 0.5, 0.2531], ["Mn", "1f", 0.5, 0.5, 0], ["Mn", "2s", 0.5, 0, 0.2418], ["Cu", "1h", 0.5, 0.5, 0.5]], "relaxed_in": "r²SCAN", "starting_structure": "a calculated one from the Alexandria database"}, "ground_state": {"method": "r²SCAN", "program": "dft", "energy_above_hull_meV_per_atom": 134, "magnetic_order": "ferromagnetic"}, "notes_on_the_results": {"notes": ["In this calculation it is a metal. The moments on Hf1 (0.70 μB), Hf2 (0.60 μB), Hf3 (0.63 μB) and Cu (0.13 μB) count as induced, and not as spins. Induced moments are by Hirshfeld's partitioning.", "All of one atom's couplings add up to: Mn1 +290, Mn2 +281 meV. The model fades them out between 12 and 24 Å, and each sum is of the faded ones, though the chief couplings are given whole.", "In the model this order is stable against every small turn, so no spiral, canting or other order lies lower.", "The magnons are from linear spin-wave theory without anisotropy, and the stiffness D of ħω = Dq² is 809 meV Å², the geometric mean of three principal values that run from 600 to 1300. That is an exchange stiffness A of 14 pJ/m. But the long waves depend too much on distant couplings for that to be given as a value. The higher magnons would be broadened by the electrons' spin flips.", "The response is on a k-mesh of 648 points, with a smearing of 0.1 eV.", "A metal's distant couplings converge slowly. In our test on 142 metals of up to 16 atoms, by the force theorem, a k-mesh 1.5 times as fine, with the couplings faded out by 36 Å, changed the mean-field temperature by a median 1%. It changed those stiffnesses and magnon speeds that we would give as values by a median 3%, and one in ten by over 14%, and it reversed the order's stability against small turns in 9 of the metals.", "The remaining notes are on the crystal's structure and ground state.", "The search of magnetic orders also led to another form, with space group P2/m and 17.61 Å³ per atom, which is 4 meV per atom lower."]}, "run_times": {"this_property": ["r²SCAN single point (8 atoms, 96 k-points, spin-polarised, light settings): 16 s on 4 vCPUs (Intel Xeon).", "r²SCAN single point with exchange couplings (8 atoms, 648 k-points, spin-polarised): 7.1 min on 16 vCPUs (Intel Xeon).", "UppASD, classical Heisenberg Monte Carlo temperature scan with the model's ground state and spin waves (3 spins and 1,922 couplings per cell, supercells of some thousands of spins): 3.8 min on 4 vCPUs (Intel Xeon).", "Together these used 2.2 vCPU-hours."]}}